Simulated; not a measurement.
{"formula": "Na3PaPu3Se8", "space_group": "R-3m", "property": "relaxed structure and formation energy", "method": {"name": "r²SCAN+rVV10", "program": "dft", "known_error": "On compounds of Pa to Cm in our tests, with or without rVV10, it missed over 50 measured formation enthalpies by 0.07 to 0.08 eV per atom and 147 volumes by 2.2% on average."}, "notes": ["A learned potential took the relaxation's first steps, and DFT finished it. No distortion of lower symmetry was looked for, except any that an order of spins or orbitals brings, so the crystal may be unstable against one.", "The values with spin–orbit coupling rest on a further run, with no atom moved and the spins started along c. All the others leave it out. With Pa to Cm we haven't tested the coupling's effect on the formation energy against measurement, and it can differ much between functionals and between programs.", "The hull is built from a list of measured and predicted phases of these elements, in the same method. Most of those were relaxed by a learned potential and then loosely by DFT, which in a few left the potential's cell as it was.", "In our tests the cohesive energies of Th to Cm missed by up to 1 eV per atom.", "The density takes Pu's mass number as 244.", "A label such as Se1 counts that element's sites, in the structure's order.", "The formation energy is relative to bcc Na, tetragonal Pa, distorted δ-Pu (not its usual form, antiferromagnetic in r²SCAN+rVV10, unlike the real metal) and trigonal Se.", "Our list of phases has no other structure of this formula, so none was compared.", "Few compounds of Pa have been made, so a missing competing phase is likelier than usual.", "A partly filled 5f shell has several states in r²SCAN, and a calculation can end in one that is up to 0.1 eV per atom above the lowest, with another gap and another ranking of the magnetic orders.", "The moments on protactinium and plutonium are the spins alone, without the orbital moment, which opposes the spin and is usually as large or larger. The real moments on protactinium and plutonium, and their order, may be quite different, or they may vanish. With five 5f electrons plutonium's real moment is about 1 μB at most, and with six it is zero, so a larger spin here doesn't mean a larger real moment.", "Protactinium and plutonium have no stable isotopes, so this crystal is radioactive.", "r²SCAN+rVV10 can choose the wrong magnetic order, or give one to a crystal that really has none."], "caution": "Some of these results are doubtful; see the notes after them.", "values": {"formation_energy_eV_per_atom": -1.729, "energy_above_hull_meV_per_atom": 18, "cohesive_energy_eV_per_atom": 4.59, "band_gap_eV": 0.19, "gap_is_direct": false, "least_direct_gap_eV": 0.23, "density_g_per_cm3": 6.57, "volume_Å3_per_atom": 28.04, "magnetic_order": "ferromagnetic", "kind_of_order_is_decided_in_this_method": false, "net_moment_μB_per_formula_unit": 16.0, "formation_energy_with_spin_orbit_eV_per_atom": -1.712, "band_gap_with_spin_orbit_eV": 0.16, "dimensions_of_bonding": 3, "is_polar": false, "nearest_neighbours_Å": {"Pa–Se": 2.86, "Pu–Se": 2.92, "Na–Se": 3.02}, "neighbours": {"Na": "6 Se (4 at 3.02 and 2 at 3.03 Å) [NaSe₆ octahedron, angles 86 to 94°]", "Pa": "6 Se at 2.86 Å [PaSe₆ octahedron]", "Pu": "6 Se (2 at 2.92 and 4 at 2.93 Å) [PuSe₆ octahedron, angles 85 to 95°]", "Se1": "3 Pu at 2.92 Å and 3 Na at 3.03 Å", "Se2": "1 Pa at 2.86 Å, 2 Pu at 2.93 Å and 2 Na at 3.02 Å"}, "lowest_mixture_of_other_formulas": [{"formula": "NaPuSe2", "space_group": "R-3m", "share_of_atoms": 0.533, "formation_energy_eV_per_atom": -1.763, "structure_is_by_analogy": true}, {"formula": "PaPu2Se5", "space_group": "Pnma", "share_of_atoms": 0.267, "formation_energy_eV_per_atom": -1.841, "structure_is_by_analogy": true}, {"formula": "Na2PaSe3", "space_group": "C2/m", "share_of_atoms": 0.2, "formation_energy_eV_per_atom": -1.581, "structure_is_from": "OQMD"}], "energy_above_that_mixture_meV_per_atom": 18}, "structure": {"cell": {"a": 8.452, "c": 20.395}, "sites": [["Na", "9d", 0.5, 0, 0.5], ["Pa", "3a", 0, 0, 0], ["Pu", "9e", 0.5, 0, 0], ["Se", "6c", 0, 0, 0.2548], ["Se", "18h", 0.1626, 0.8374, 0.0775]], "relaxed_in": "r²SCAN+rVV10", "before_relaxation": {"source": "a calculated one from the Alexandria database", "space_group": "R-3m", "cell": {"a": 8.43, "c": 20.897}, "sites": [["Na", "9d", 0.5, 0, 0.5], ["Pa", "3a", 0, 0, 0], ["Pu", "9e", 0.5, 0, 0], ["Se", "6c", 0, 0, 0.2571], ["Se", "18h", 0.1612, 0.8388, 0.0751]]}}, "notes_on_the_results": {"notes": ["Through its 6 Se, Na shares edges with 4 Na, 2 Pa and 4 Pu, and corners with 6 Pu. Through its 6 Se, Pa shares edges with 6 Na and 6 Pu. Through its 6 Se, Pu shares edges with 4 Na, 2 Pa and 4 Pu, and corners with 6 Na.", "The magnetic order is undecided, since the lowest states are too close to rank with confidence.", "The band gap is indirect, from Γ to the zone-boundary point k = (0, 0.5, 1). Both edges of the gap belong to the majority spin. The least direct gap within one spin lies at Γ. r²SCAN puts the filled 5f levels of protactinium and plutonium too high and the empty ones too low, so the real gap may be much wider than r²SCAN's. Here k is in the reciprocal axes of the conventional cell.", "Spin–orbit coupling changes the gap by at most a third, and on average narrows the direct gaps by under a third of the least one, so the bands are taken not to be inverted by it."]}, "run_times": {"relaxation_and_ground_state": ["The learned potential PET-OMat, first guess at the structure, which DFT may not use (15 atoms): 7 s on 4 vCPUs (Intel Xeon).", "r²SCAN+rVV10 single point (15 atoms, 3×3×3 k-mesh, spin-polarised): 2.4 min on 4 vCPUs (Intel Xeon).", "r²SCAN+rVV10 single point, 19 runs (spin-polarised): from 37 s (15 atoms, 4×4×4 k-mesh, light settings) to 9.2 min (60 atoms, 16 k-points, light settings) on 16 vCPUs, summing to 48 min.", "r²SCAN+rVV10 relaxation (15 atoms, 4×4×4 k-mesh, spin-polarised, 6 steps): 97 s on 16 vCPUs (AMD EPYC).", "r²SCAN+rVV10 single point with band energies, 3 runs (15 atoms, spin-polarised): from 43 s (98 k-points, bands at 62 k-points) to 74 s (98 k-points, bands at 19 k-points) on 16 vCPUs, summing to 2.7 min.", "r²SCAN+rVV10+SOC single point with band energies, 2 runs (15 atoms, 3×3×3 k-mesh): 6.3 min (with a search for the band edges over many further k-points) and 7.1 min (bands at 13 k-points) on 16 vCPUs.", "Together these used 18 vCPU-hours."]}}